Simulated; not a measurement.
{"formula": "Tl6TeS2", "space_group": "P31m", "property": "one free layer's structure and bands, and the energy to peel it off the crystal", "method": {"name": "r²SCAN+rVV10, with HSE06 for the gap that is marked so", "program": "dft", "known_error": "In our tests its exfoliation energies lay within the wide scatter of measurements for three crystals and 35% under the one measurement for a fourth, the gaps of 11 monolayers were on average a fifth narrower than tunnelling spectra give on a substrate (which itself narrows them), and the ionisation energies of three dichalcogenides were within 0.15 eV of the usual values on a substrate, so that with the narrow gaps their affinities came out 0.4 to 0.6 eV too large, while wide-gap BN's ionisation energy was 1.5 eV too small. Those tests were all without HSE06."}, "notes": ["The layer is polar, so its ionisation energies and affinities are for its lower face and then its upper one, by the heights in its structure.", "The layer's other figures leave out spin–orbit coupling.", "The layer was relaxed with about 14 Å of vacuum between its images, keeping its symmetry, and wasn't tested for distortions or unstable vibrations. Its cell is converged to about 0.3% by its stress, with any steps made between relaxations in fixed cells.", "The space group and the ground state are the bulk crystal's, as are the sizes of the errors in the later notes, though their warnings about the method hold for the layer too.", "The remaining notes are on the crystal's structure and ground state.", "Without spin–orbit coupling, a narrow gap in r²SCAN+rVV10 of a compound of Sb, Te, Hg or Tl can be too wide as well as too narrow.", "With spin–orbit coupling a gap in r²SCAN+rVV10 is usually too narrow, so it needn't be nearer the real one than the gap without."], "caution": "Some of these results are doubtful; see the notes after them.", "structure": {"free_layer": {"layer_group_in_its_standard_setting": "p31m", "cell": {"a": 7.101, "b": 7.101, "gamma": 120.0}, "columns": ["element", "x", "y", "height_Å"], "atoms": [["Tl", 0.0, 0.4345, -1.711], ["Tl", 0.4345, 0.0, -1.711], ["Tl", 0.5655, 0.5655, -1.711], ["Tl", 0.0, 0.7063, 1.711], ["Tl", 0.2937, 0.2937, 1.711], ["Tl", 0.7063, 0.0, 1.711], ["Te", 0.0, 0.0, -0.827], ["S", 0.3333, 0.6667, 0.328], ["S", 0.6667, 0.3333, 0.328]], "relaxed_in": "r²SCAN+rVV10"}, "bulk_crystal": {"cell": {"a": 7.201, "c": 6.153}, "sites": [["Tl", "3c", 0.2858, 0, 0], ["Tl", "3c", 0.5718, 0, 0.4592], ["Te", "1a", 0, 0, 0.5743], ["S", "2b", "1/3", "2/3", 0.782]], "relaxed_in": "r²SCAN+rVV10", "starting_structure": "a calculated one, made by putting other elements into a structure from the Materials Project or the Crystallography Open Database and relaxing it with the learned potential PET-OMat"}}, "values": {"exfoliation_energy_meV_per_Å2": 23.5, "exfoliation_energy_meV_per_atom": 117, "layer_band_gap_eV": 1.74, "layer_gap_is_direct": false, "layer_least_direct_gap_eV": 2.06, "layer_valence_top_at": "Γ", "layer_conduction_bottom_at": "M", "layer_band_gap_hse06_eV": 1.98, "layer_band_gap_with_spin_orbit_eV": 1.47, "layer_ionisation_energy_eV": [4.76, 4.65], "layer_electron_affinity_eV": [3.02, 2.91], "layer_step_in_vacuum_level_eV": 0.11, "layer_magnetic_order": "none", "layer_thickness_between_outermost_nuclei_Å": 3.42, "layer_strain_when_freed_percent": -1.4, "layer_spacing_in_the_crystal_Å": 6.15, "shortest_contact_between_layers_Å": 3.5}, "ground_state": {"method": "r²SCAN+rVV10", "program": "dft", "energy_above_hull_meV_per_atom": 7, "magnetic_order": "none"}, "notes_on_the_results": {"notes": ["Where the edges lie is less sure than the gap, since other valleys may come close.", "In HSE06, by the DFT code, at the same positions and without spin–orbit coupling or a dipole correction, the layer's gap is 1.98 eV, indirect by 0.26 eV. The crystal's gap in HSE06 is 1.26 eV.", "In the DFT code's r²SCAN+rVV10, with no dipole correction, the layer's gap is 1.47 eV with spin–orbit coupling and 1.74 eV without.", "The shortest contact between the crystal's layers is Tl–Tl, which may be partly a chemical bond, unlike those in the van der Waals crystals of our tests.", "The remaining notes are on the crystal's structure and ground state.", "The crystal's relaxation moved far from the starting structure."]}, "run_times": {"this_property": ["r²SCAN+rVV10 single point, 10 runs (9 atoms): from 6 s to 25 s (both of those: 80 k-points) on 4 vCPUs, summing to 2.4 min.", "r²SCAN+rVV10 relaxation in a fixed cell, 3 runs (9 atoms, 16 k-points, cell with vacuum): from 19 s (4 steps) to 29 s (6 steps) on 4 vCPUs (Intel Xeon), summing to 70 s.", "r²SCAN+rVV10 single point with band energies, 4 runs (9 atoms, cell with vacuum): from 9 s (12 k-points, bands at 28 k-points) to 14 s (12 k-points, bands at 34 k-points) on 16 vCPUs, summing to 48 s.", "HSE06 single point with band energies, 2 runs (9 atoms): 31 s (12 k-points, bands at 2 k-points, cell with vacuum) and 33 s (80 k-points, bands at 7 k-points) on 16 vCPUs (AMD EPYC).", "r²SCAN+rVV10+SOC single point with band energies, 2 runs (9 atoms, 12 k-points, cell with vacuum): 17 s (bands at 11 k-points) and 57 s (with a search for the band edges over many further k-points) on 16 vCPUs.", "Together these used 64 vCPU-minutes."]}}